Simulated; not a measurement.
{"formula": "BeSiAsP", "space_group": "Cc", "property": "point defect", "of": {"defect": "Be on Si's site"}, "method": {"name": "r²SCAN supercell at one k-point, searched from several starting structures in PBEsol, corrected for its size, and set against HSE06's band edges", "program": "VASP 6.6.1, with our DFT code for the band edges and the permittivity, and pydefect 0.10.1 for the correction", "known_error": "This sort of defect wasn't checked systematically, but donors' levels deeper than 0.1 eV were 0.4 eV from measured ones on average, and anion vacancies' 0.6 eV; formation energies were 0.5 eV off for Schottky and Frenkel pairs, nearly all in halides, and a like calculation of neutral oxygen vacancies was 0.8 eV off."}, "notes": ["Charges from 0 to −2 were calculated, in a supercell of 48 atoms whose images lie 9.8 Å apart. There, at one mean-value k-point, away from Γ, VASP relaxed seven defect structures with PBEsol, and then, with r²SCAN, the best at each charge that the defect held. A relaxation stops, often at its first step in the second functional, once it is predicted to gain under 4 meV more in the first or 8 meV in the second, and that gain is counted. One that runs out of steps may have up to 50 meV left. The size correction (after Kumagai and Oba) uses a static permittivity of 10.1 to 10.5 by axis.", "The remaining notes are on the crystal's structure and ground state.", "The gap in r²SCAN is typically 20 to 30% too narrow, by our tests."], "caution": "Some of these results are doubtful; see the notes after them.", "structure": {"cell": {"a": 7.39, "b": 7.39, "c": 6.372, "beta": 125.22}, "sites": [["Be", "4a", 0, 0.133, 0], ["Si", "4a", 0.0134, 0.3807, 0.4999], ["As", "4a", 0.1241, 0.1164, 0.7501], ["P", "4a", 0.1392, 0.3685, 0.2499]], "relaxed_in": "r²SCAN", "starting_structure": "a calculated one from the Open Quantum Materials Database"}, "values": {"host_band_gap_eV": 1.71, "stable_charges": [0, -1, -2], "further_charges_may_be_stable": true, "transition_levels": [{"charges": "0/-1", "above_valence_band_eV": 0.25, "below_conduction_band_eV": 1.46, "kind": "probably a shallow acceptor"}, {"charges": "-1/-2", "above_valence_band_eV": 0.59, "below_conduction_band_eV": 1.12}], "formation_energy_with_fermi_level_at_valence_band_top_eV": {"0": 1.63, "-1": 1.89, "-2": 2.47}, "formation_energy_with_fermi_level_in_mid_gap_eV": 0.76, "growth_for_these_energies": {"favours_the_defect": "most", "chemical_potentials_from_elements_at_0_K_eV": {"Be": -0.16, "Si": -0.47}, "in_equilibrium_with": ["solid BeAs₂ (structure by analogy)", "solid Be₃P₂ (structure by analogy)"]}, "opposite_growth": {"chemical_potentials_from_elements_at_0_K_eV": {"Be": -0.69, "Si": 0.0}, "in_equilibrium_with": ["solid BeSiP₂ from the Materials Project", "solid SiAs (structure by analogy)"], "adds_to_formation_energy_eV": 1.0}, "unpaired_electrons": {"0": 0, "-1": 1, "-2": 0}}, "ground_state": {"method": "r²SCAN", "program": "our DFT code", "energy_above_hull_meV_per_atom": 4, "magnetic_order": "none"}, "notes_on_the_results": {"notes": ["Aligned by the mean electrostatic potential, HSE06's valence-band top lies 0.28 eV below r²SCAN's, and its conduction-band bottom 0.08 eV above r²SCAN's, whose gap is 1.35 eV with the supercell's settings. Unless it is said below, a deep level stays put while those edges move, so its depth changes by that edge's shift.", "At a charge of 0 and −1 the hole has a wide orbital made of the band's own states, so that hole's energy is counted from the valence-band top, and moves with it from r²SCAN to HSE06.", "At a charge of −2, it has 2 P at 2.17 Å and 2 As at 2.26 Å, where Si had 2 P at 2.26 Å and 2 As at 2.35 Å. At a charge of −1, with one unpaired electron, it has 2 P at 2.16 to 2.20 Å and 2 As at 2.23 to 2.31 Å, where Si had 2 P at 2.26 Å and 2 As at 2.35 Å. At a charge of 0, it has 2 P at 2.14 to 2.22 Å and 2 As at 2.21 to 2.35 Å, where Si had 2 P at 2.26 Å and 2 As at 2.35 Å.", "These energies put the crystal 4 meV per atom above its competing phases of other formulas, which is within the functional's error, so it is taken as level with them, which narrows the chemical potentials' range or fixes them.", "The following capture's numbers are only for information, and aren't settled, since a carrier has a wide orbital, which so small a cell confines. At a charge of −1 the defect can capture an electron from the conduction-band bottom, which frees 1.12 eV. The atoms then move, by 0.6 amu^½ Å in mass-weighted distance, and give 0.11 eV to phonons, so the emission peaks at 1.02 eV. Of that relaxation, 0.03 eV is the correction for the cell's size, mostly for the ions' polarisation beyond it. The motion and its forces are only those within the cell. They relax too little within the cell for the phonons' energy to be told from noise, but by a classical estimate the band is 0.17 eV wide at half its height at 300 K. As it came, that energy is 59 meV, for a Huang–Rhys factor of 1.8, which is only for information. The two states' parabolas cross 2.5 eV up, which is the classical barrier to capture without light. Any error in HSE06's gap passes into these energies.", "No run was made at a positive charge, since the search stops where PBEsol shows no level of the defect's own for more holes, so such a state isn't ruled out.", "With the Fermi level less than 0.47 eV below the conduction-band bottom its energy is below zero, so it would form until it had pushed the Fermi level back.", "The level (0/−1) is probably shallow, since nearly all of its depth is the correction for the cell's size. Only the nearest neighbours are listed, so longer bonds may be left out."]}, "run_times": {"this_property": ["Our DFT code, r²SCAN single point (8 atoms, 75 k-points): 9 s on 4 vCPUs (AMD EPYC).", "Our DFT code, HSE06 single point with band energies, 2 runs (8 atoms, 5×5×5 k-mesh): 47 s (bands at 1 k-point) and 58 s (bands at 2 k-points) on 16 vCPUs (AMD EPYC).", "Our DFT code, r²SCAN single point with band energies (8 atoms, 128 k-points, bands at 4 k-points): 12 s on 4 vCPUs (AMD EPYC).", "Our DFT code, r²SCAN DFPT Γ-point phonons, permittivity and Born charges with their ground state (8 atoms, 147 k-points, 686-point k-mesh for the density and further k-points of its own for the field's response): 75 s on 16 vCPUs (AMD EPYC).", "pydefect, finite-size charge corrections, 7 runs: 2 s each on 4 vCPUs, summing to 14 s.", "Its runs, timed or not, include those on the perfect crystal, and any on an element, but not those behind its hull of competing phases."]}}